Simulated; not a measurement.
{"formula": "BaSrPdAg", "space_group": "Amm2", "property": "relaxed structure and formation energy", "method": {"name": "r²SCAN", "program": "dft", "known_error": "On alloys and other crystals with few anions or none in our tests, it missed measured formation enthalpies by 0.05 eV per atom and volumes by 1.5% on average. Its competing phases and elements may have used any of our builds. Put on one zero, their energies agreed within 0.13 meV per atom in nine of ten, but about one magnetic run in fifty ended in another state."}, "notes": ["A learned potential took the relaxation's first steps, and DFT finished it. No distortion of lower symmetry was looked for, except any that an order of spins or orbitals brings, so the crystal may be unstable against one.", "The hull is built from a list of measured and predicted phases of these elements, in the same method. Most of those were relaxed by a learned potential and then loosely by DFT, which in a few left the potential's cell as it was.", "In our tests the cohesive energies of 22 transition metals missed by 0.4 eV per atom on average, and a compound carries its elements' errors in proportion.", "The states at the Fermi level are averaged over about 0.1 eV.", "Our list of phases has no other structure of this formula, so none was compared."], "structure": {"cell": {"a": 4.755, "b": 4.447, "c": 11.843}, "sites": [["Ba", "2a", 0, 0, 0], ["Sr", "2b", 0.5, 0, 0.2782], ["Pd", "2a", 0, 0, 0.7137], ["Ag", "2b", 0.5, 0, 0.5784]], "relaxed_in": "r²SCAN", "before_relaxation": {"source": "a calculated one from the Alexandria database", "space_group": "Amm2", "cell": {"a": 4.797, "b": 4.454, "c": 11.989}, "sites": [["Ba", "2a", 0, 0, 0], ["Sr", "2b", 0.5, 0, 0.278], ["Pd", "2a", 0, 0, 0.7158], ["Ag", "2b", 0.5, 0, 0.5777]]}}, "values": {"formation_energy_eV_per_atom": -0.429, "energy_above_hull_meV_per_atom": 16, "cohesive_energy_eV_per_atom": 3.13, "band_gap_eV": 0.0, "states_at_fermi_level_per_eV_per_atom": 0.46, "unenhanced_sommerfeld_coefficient_mJ_per_K2_per_mol_of_atoms": 1.09, "density_g_per_cm3": 5.83, "volume_Å3_per_atom": 31.3, "magnetic_order": "none", "dimensions_of_bonding": 3, "is_polar": true, "nearest_neighbours_Å": {"Pd–Ag": 2.87, "Sr–Ag": 3.25, "Ba–Pd": 3.37}, "neighbours": {"Ba": "3 Pd (2 at 3.37 and 1 at 3.39 Å), 4 Ag at 3.39 Å and 6 Sr (2 at 4.06 and 4 at 4.18 Å)", "Sr": "3 Ag (2 at 3.25 and 1 at 3.56 Å), 4 Pd at 3.34 Å and 6 Ba (2 at 4.06 and 4 at 4.18 Å)", "Pd": "2 Ag at 2.87 Å (112° apart), 4 Sr at 3.34 Å and 3 Ba (2 at 3.37 and 1 at 3.39 Å)", "Ag": "2 Pd at 2.87 Å (112° apart), 3 Sr (2 at 3.25 and 1 at 3.56 Å) and 4 Ba at 3.39 Å"}, "lowest_mixture_of_other_formulas": [{"formula": "Sr2PdAg", "space_group": "P2_1/m", "share_of_atoms": 0.5, "formation_energy_eV_per_atom": -0.463, "structure_is_from": "OQMD"}, {"formula": "BaAg", "space_group": "Pnma", "share_of_atoms": 0.25, "formation_energy_eV_per_atom": -0.267, "structure_is_from": "the Materials Project"}, {"formula": "BaPd", "space_group": "P6_3/mmc", "share_of_atoms": 0.25, "formation_energy_eV_per_atom": -0.589, "structure_is_from": "the Materials Project"}], "energy_above_that_mixture_meV_per_atom": 16}, "notes_on_the_results": {"notes": ["The formation energy is relative to bcc Ba, fcc Sr (ferromagnetic in r²SCAN, unlike the real metal; the moments lower that metal by about 8 meV per Sr atom), fcc Pd (ferromagnetic in r²SCAN, unlike the real metal; the moments lower that metal by about 10 meV per Pd atom) and fcc Ag.", "No lower state came from starting with parallel spins."]}, "run_times": {"relaxation_and_ground_state": ["The learned potential PET-MAD, first guess at the structure, which DFT may not use (4 atoms): 11 s on 4 vCPUs (AMD EPYC).", "r²SCAN single point, 4 runs (4 atoms): from 11 s (72 k-points, spin-polarised) to 19 s (270 k-points, spin-polarised, light settings) on 4 vCPUs (AMD EPYC), summing to 57 s.", "r²SCAN relaxation (4 atoms, 320 k-points, 5 steps): 22 s on 4 vCPUs (AMD EPYC).", "r²SCAN relaxation (4 atoms, 1,728 k-points, 6 steps): 28 s on 16 vCPUs (AMD EPYC).", "r²SCAN single point with band energies (4 atoms, 420 k-points, bands at 268 k-points): 30 s on 4 vCPUs (AMD EPYC).", "Together these used 15 vCPU-minutes."]}}